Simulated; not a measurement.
{"formula": "Rb2Cu2ScS4", "space_group": "C2/m", "property": "optical response and colour of a metal", "method": {"name": "r²SCAN", "program": "dft", "known_error": "In our tests on 21 metals, its reflectance near 633 nm missed the measured one by 4 percentage points in the median, but by 19 to 28 in copper, TiN and AuAl₂, and in an earlier test by 38 in VN."}, "notes": ["The spectrum is that of independent particles, without local fields or spin–orbit coupling. The free electrons' damping isn't calculated, but taken as 0.1 eV. The transitions between bands are smeared by 0.1 eV, and their lifetimes, which would smooth peaks and dips, are left out.", "A reflectance is a flat surface's at normal incidence, and the colour is that of its mirror reflection in daylight. They and ε are means over polarisations. The film is free-standing and has that mean ε, and the sunlight is AM1.5G. The sphere is far smaller than the wavelength, and a value for a range is a mean over photon energy.", "r²SCAN puts the filled d bands of Cu too high, so any transitions from them begin too low, in a true metal by some tenths of an eV.", "The lowest plasmon is taken as the first energy at which ε₁ rises through zero with an ε₂ under 2, or under 5 if that zero is sharp. The strongest peak of energy loss can lie far higher."], "values": {"unscreened_plasma_energy_of_free_electrons_eV": 1.7, "least_unscreened_plasma_energy_over_polarisations_eV": 0.19, "polarisation_of_plasmon_and_onset": "in the direction in which the crystal conducts best", "lowest_plasmon_eV": 1.18, "interband_onset_eV": null, "width_of_clear_window_above_plasmon_eV": 0.0, "reflectance_percent": {"450 nm": 22, "550 nm": 18, "633 nm": 17, "650 nm": 17}, "permittivity_at_633_nm": {"ε1": 5.4, "ε2": 1.4}, "interband_ε2": {"0.5 eV": 9.1, "0.75 eV": 5.9, "1 eV": 1.0, "1.25 eV": 0.65, "1.5 eV": 0.21, "2 eV": 1.5, "3 eV": 4.1, "5 eV": 4.4}, "colour_CIELAB": {"L*": 49, "a*": 3, "b*": -7, "C*": 8}, "sunlight_absorbed_by_an_opaque_piece_percent": 78, "daylight_through_a_10_nm_film_percent": 81, "width_of_hyperbolic_range_eV": 0.79, "absorption_of_a_small_sphere_in_water_um2_per_um3": {"400 to 700 nm": 5.1, "700 to 1350 nm": 7.3}, "mean_interband_ε2_from_800_to_2500_nm": 2.7}, "structure": {"cell": {"a": 14.191, "b": 3.779, "c": 7.748, "beta": 107.87}, "sites": [["Rb", "4i", 0.1316, 0, 0.5524], ["Cu", "4i", 0.3184, 0, 0.0138], ["Sc", "2a", 0, 0, 0], ["S", "4i", 0.1961, 0, 0.1638], ["S", "4i", 0.4785, 0, 0.2149]], "relaxed_in": "r²SCAN", "starting_structure": "a calculated one from the Alexandria database"}, "ground_state": {"method": "r²SCAN", "program": "dft", "energy_above_hull_meV_per_atom": 4, "magnetic_order": "none"}, "notes_on_the_results": {"notes": ["The free electrons' plasma energy is 1.70 eV (2.4 along b, 1.7 along a and 0.2 perpendicular to the ab plane). The plasmon is given for light polarised in the direction in which the crystal conducts best. With the transitions between bands, the lowest plasmon lies at 1.18 eV, where that polarisation's ε₁ rises through zero and ε₂, with the free electrons' part, is 1.5.", "Up to 8 eV, the mean ε₂ of the transitions between bands has local peaks of 1.5 at 2.2 eV, 4.6 at 3.1 eV and 5.3 at 5.2 eV. For light polarised in the direction in which the crystal conducts best, the ε₂ of the transitions between bands is already over 1 at 0.3 eV, the lowest energy that is looked at, so no onset is given. But it falls under 1 higher up. Counting only energies below 5 eV, it stays there longest from 1.22 eV, and that stretch ends at 1.81 eV. It is over 1 at the plasmon, so no clear window, in which it would stay under 1, opens there.", "At 633 nm, by axis, ε is 3.8 + 0.73i perpendicular to the bc plane, 6.0 + 0.26i along c and 6.4 + 3.3i along b. Depending on the polarisation, the reflectance runs from 11 to 22%, a contrast of 11 points.", "Between 0.5 and 5 eV, a small sphere of it in water absorbs with its most prominent peak at 0.99 eV, where its cross-section for each volume is 41 μm² per μm³ and ε is −3.4 + 1.1i for the polarisation that absorbs most. The sphere's plasmon needs ε₁ near −3.5 and a small ε₂.", "From 0.3 eV, the lowest energy that is looked at, to 1.09 eV the crystal is hyperbolic: ε₁ is negative for one polarisation and positive for another, and in both larger in size than ε₂. The loss matters least at 0.96 eV, where ε is −4.5 + 1.5i at 7° from a and 5.3 + 0.20i nearly perpendicular to the ab plane. Its upper end is set by the negative ε₁, and just beyond it ε is −0.58 + 0.65i at 8° from a."]}, "run_times": {"this_property": ["r²SCAN single point with independent-particle optics (9 atoms, 360 k-points, 180-point k-mesh for the optics, 108 bands, k·p interpolation between the k-points): 39 s on 16 vCPUs (Intel Xeon)."]}}